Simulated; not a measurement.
{"material": "amorphous Fe₇₁B₂₂C₇", "nominal_atomic_percent": {"B": 22.0, "C": 7.0, "Fe": 71.0}, "how_its_cells_were_made": "The learned potential PET-OMat-S 1.0 cooled 4 melts of about 100 atoms (starting temperature 2400 to 2500 K) at 66 to 69 K/ps, with its pressure corrected to DFT's, to 45% of their starting temperature, and then to 300 K in a few ps. VASP, in r²SCAN at one k-point, with collinear spin from a ferromagnetic start, then relaxed each glass's atoms and volume at 0 K. So fast a quench leaves more disorder than a real glass has, and the composition may really crystallise or unmix.", "cell": "Number 4 of 4. One cell's values scatter about the glass's.", "atoms_in_the_cell": {"B": 22, "C": 7, "Fe": 71}, "structure": {"method": "A learned potential's quench, relaxed in r²SCAN by VASP.", "cubic_cell_side_angstrom": 9.993, "positions_angstrom": {"B": [[6.8, 2.36, 5.08], [9.03, 9.15, 0.48], [4.87, 0.53, 6.79], [9.2, 5.1, 9.29], [6.7, 3.69, 1.06], [1.35, 6.94, 5.96], [5.65, 4.84, 0.26], [7.56, 3.74, 4.25], [9.61, 5.04, 1.05], [1.58, 3.9, 4.31], [0.47, 2.58, 3.69], [6.29, 8.34, 5.34], [7.73, 9.78, 7.69], [4.08, 1.57, 7.94], [9.89, 7.79, 6.56], [3.28, 0.2, 4.23], [6.72, 0.88, 3.84], [2.47, 5.43, 8.16], [2.33, 0.99, 1.41], [0.89, 3.07, 8.88], [4.74, 7.72, 9.11], [4.43, 2.99, 3.32]], "C": [[2.57, 4.53, 1.18], [1.11, 0.65, 6.4], [1.53, 7.74, 3.09], [7.17, 6.36, 2.21], [4.88, 5.84, 3.95], [4.52, 8.86, 1.99], [9.46, 0.03, 3.49]], "Fe": [[6.45, 1.79, 0.58], [1.96, 7.4, 9.17], [5.56, 7.04, 1.03], [6.1, 0.89, 8.45], [4.87, 1.47, 4.64], [0.34, 1.29, 2.06], [9.6, 3.95, 7.53], [5.49, 2.61, 6.74], [3.64, 9.44, 8.31], [7.69, 8.11, 1.78], [8.59, 3.46, 2.4], [3.72, 5.7, 9.95], [1.25, 4.89, 9.7], [8.65, 1.62, 4.31], [4.28, 4.75, 7.16], [1.21, 9.64, 0.17], [3.88, 7.19, 2.92], [3.31, 3.32, 5.32], [1.22, 6.03, 4.01], [0.07, 8.17, 4.59], [8.74, 6.16, 5.42], [4.95, 3.24, 9.0], [7.9, 8.06, 6.52], [1.95, 2.7, 0.54], [8.13, 2.04, 7.01], [3.24, 4.73, 3.07], [7.9, 0.51, 2.0], [5.74, 9.51, 0.49], [5.78, 6.02, 8.58], [3.46, 8.39, 0.55], [9.33, 3.04, 0.15], [3.77, 1.23, 9.93], [7.63, 5.48, 0.63], [0.74, 2.47, 5.88], [1.62, 4.87, 6.29], [0.96, 4.08, 2.28], [1.11, 0.49, 4.44], [0.87, 1.22, 8.26], [6.73, 0.33, 5.88], [9.33, 0.02, 6.23], [4.47, 0.98, 2.23], [5.86, 6.43, 6.17], [6.4, 2.64, 2.9], [2.51, 2.1, 3.29], [4.38, 8.92, 5.66], [3.42, 5.99, 5.18], [4.27, 3.4, 1.27], [8.04, 6.18, 7.97], [2.52, 9.36, 2.49], [2.95, 1.05, 6.18], [9.02, 6.07, 2.83], [0.47, 6.3, 7.82], [3.44, 7.1, 7.27], [7.89, 9.02, 4.09], [8.52, 0.86, 9.35], [5.53, 9.16, 3.53], [7.28, 4.34, 6.35], [6.54, 6.89, 3.9], [9.56, 8.73, 8.42], [9.52, 4.13, 4.67], [9.62, 7.07, 0.21], [7.35, 8.14, 9.29], [2.65, 3.14, 7.84], [5.8, 8.58, 7.53], [2.45, 8.26, 4.73], [1.68, 6.54, 1.57], [5.49, 4.18, 4.75], [5.75, 5.02, 2.4], [7.29, 3.72, 8.85], [1.62, 8.87, 6.97], [0.03, 8.67, 2.23]]}}, "density": {"method": "The volume that VASP's r²SCAN gave after the learned potential's quench.", "known_error": "Against 31 measured amorphous metals it was 3% high on average, and its root-mean-square error in a change was 9%.", "g_per_cm3": 7.13}}